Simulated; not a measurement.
{"formula": "ScNi5Zn7", "space_group": "Imm2", "property": "optical response and colour of a metal", "method": {"name": "r²SCAN", "program": "dft", "known_error": "In our tests on 21 metals, its reflectance near 633 nm missed the measured one by 4 percentage points in the median, but by 19 to 28 in copper, TiN and AuAl₂, and in an earlier test by 38 in VN."}, "notes": ["The spectrum is that of independent particles, without local fields or spin–orbit coupling. The free electrons' damping isn't calculated, but taken as 0.1 eV. The transitions between bands are smeared by 0.1 eV, and their lifetimes, which would smooth peaks and dips, are left out.", "A reflectance is a flat surface's at normal incidence, and the colour is that of its mirror reflection in daylight. They and ε are means over polarisations. The film is free-standing and has that mean ε, and the sunlight is AM1.5G. The sphere is far smaller than the wavelength, and a value for a range is a mean over photon energy.", "The lowest plasmon is taken as the first energy at which ε₁ rises through zero with an ε₂ under 2, or under 5 if that zero is sharp. The strongest peak of energy loss can lie far higher. Over 8 eV ε₁ often grazes zero, so the plasmon can be many eV wide, and another zero could have counted. Its energy hasn't been tested against measurement."], "structure": {"cell": {"a": 4.93, "b": 8.333, "c": 8.279}, "sites": [["Sc", "2a", 0, 0, 0], ["Ni", "2b", 0, 0.5, 0.3077], ["Ni", "8e", 0.2476, 0.2476, 0.7836], ["Zn", "2a", 0, 0, 0.3516], ["Zn", "2a", 0, 0, 0.6751], ["Zn", "2b", 0, 0.5, 0.7557], ["Zn", "4d", 0, 0.291, 0.5295], ["Zn", "4d", 0, 0.342, 0.0397]], "relaxed_in": "r²SCAN", "starting_structure": "a calculated one from the Alexandria database"}, "values": {"unscreened_plasma_energy_of_free_electrons_eV": 4.47, "least_unscreened_plasma_energy_over_polarisations_eV": 3.22, "polarisation_of_plasmon_and_onset": "along c", "lowest_plasmon_eV": 13.27, "interband_onset_eV": null, "reflectance_percent": {"450 nm": 55, "550 nm": 57, "633 nm": 62, "650 nm": 62}, "permittivity_at_633_nm": {"ε1": -6.8, "ε2": 19}, "interband_ε2": {"0.5 eV": 95, "0.75 eV": 52, "1 eV": 38, "1.25 eV": 27, "1.5 eV": 22, "2 eV": 18, "3 eV": 13, "5 eV": 5.6}, "plasmonic_quality_−ε1/ε2_at_633_nm": 0.35, "colour_CIELAB": {"L*": 81, "a*": 2, "b*": 3, "C*": 4}, "sunlight_absorbed_by_an_opaque_piece_percent": 34, "daylight_through_a_10_nm_film_percent": 25, "width_of_hyperbolic_range_eV": 0.0, "absorption_of_a_small_sphere_in_water_um2_per_um3": {"400 to 700 nm": 17, "700 to 1350 nm": 4.5}, "mean_interband_ε2_from_800_to_2500_nm": 42}, "ground_state": {"method": "r²SCAN", "program": "dft", "energy_above_hull_meV_per_atom": 23, "magnetic_order": "none"}, "notes_on_the_results": {"notes": ["The free electrons' plasma energy is 4.47 eV (3.2 along a, 4.0 along b and 5.8 along c). The plasmon is given for light polarised along c, where the crystal conducts best. With the transitions between bands, the lowest plasmon lies at 13.27 eV, where that polarisation's ε₁ rises through zero and ε₂, with the free electrons' part, is 1.1.", "For light polarised along c, the ε₂ of the transitions between bands is already over 1 at 0.3 eV, the lowest energy that is looked at, so no onset is given. A clear window, in which it stays under 1 just above the plasmon, is looked for only where the plasmon lies under 5 eV.", "At 633 nm, depending on the polarisation, it reflects 60% along a, 61% along b and 63% along c, a contrast of 3 points.", "The absorption of a small sphere of it in water has no strong, clear peak between 0.5 and 5 eV, but rises to 93 μm² per μm³ by 5 eV. The sphere's plasmon needs ε₁ near −3.5 and a small ε₂.", "From 1.49 eV to 1.78 eV, ε₁ is negative for one polarisation and positive for another. But to count as hyperbolic it has to be larger in size than ε₂ in both, and no such range is 0.05 eV wide. Within that stretch it comes nearest at 1.60 eV, where ε is 1.6 + 27i along a, −13 + 18i along b and −14 + 21i along c."]}, "run_times": {"this_property": ["r²SCAN single point with independent-particle optics (13 atoms, 360 k-points, 178 bands, k·p interpolation between the k-points): 4.6 min on 4 vCPUs (AMD EPYC)."]}}